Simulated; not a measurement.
{"series": "Ions by the loss of Cl from MoCpₙCl, in the gas", "what_changes": "the number of Cp ligands, n", "about": "These values are gathered from the members' own records, and the series may have further members that aren't given here. A pair of members is compared in the methods that have both. The methods disagree on it if two put it in opposite orders, each by more than any stated margin, and it's otherwise too close to tell if one is within that margin. Signs are counted likewise. A percentage is null where the mean size is within the margin. Agreement between methods doesn't show that they're right.", "quantities": [{"quantity": "the threshold at 0 K of dissociative attachment, with the electron on what is lost, in eV", "methods_and_checks": ["A threshold is the least energy that an electron has to bring for the parts at rest, with no barrier or resonance calculated, and a negative one means that the step gives out energy. Single points in PySCF, in a triple-zeta basis with diffuse functions (quadruple zeta for CCSD(T)), on ωB97X-D3(BJ) structures, with a shared spin–orbit shift and, unless the value is vertical, zero-point energy. A member may never have been made. Each ion has the lowest form that any start reached. Other isomers weren't searched for, and may lie lower. Thresholds of attachment aren't checked against measurements."], "members": [{"member": "e⁻ + MoCl → Mo + Cl⁻", "ωB97M-V": 0.26, "PBE0-D3(BJ)": 0.23, "r²SCAN-D4": 0.2, "B2GP-PLYP-D3(BJ)": 0.33, "CCSD(T)": 0.2}, {"member": "e⁻ + MoCpCl → MoCp + Cl⁻", "ωB97M-V": 1.72, "PBE0-D3(BJ)": 1.76, "r²SCAN-D4": 1.7, "B2GP-PLYP-D3(BJ)": 1.98, "CCSD(T)": 1.88}, {"member": "e⁻ + MoCp2Cl → MoCp2 + Cl⁻", "ωB97M-V": -0.09, "PBE0-D3(BJ)": -0.06, "r²SCAN-D4": -0.01, "B2GP-PLYP-D3(BJ)": 0.13}], "agreement": {"margin": 0.05, "all methods": {"on_each_member's_sign": {"agree": 2, "disagree": 1}, "on_each_pair's_order": {"agree": 3, "disagree": 0}}, "PBE0-D3(BJ) against ωB97M-V": {"on_each_member's_sign": {"agree": 3, "disagree": 0}, "on_each_pair's_order": {"agree": 3, "disagree": 0}, "mean_difference": 0.0133, "mean_absolute_difference_as_percent_of_the_mean_size": 4.8, "mean_absolute_difference_in_changes_between_members_as_percent_of_their_mean_size": 3.9}, "r²SCAN-D4 against ωB97M-V": {"on_each_member's_sign": {"agree": 2, "disagree": 0, "too_close_to_tell": 1}, "on_each_pair's_order": {"agree": 3, "disagree": 0}, "mean_difference": 0.0, "mean_absolute_difference_as_percent_of_the_mean_size": 7.7, "mean_absolute_difference_in_changes_between_members_as_percent_of_their_mean_size": 7.7}, "B2GP-PLYP-D3(BJ) against ωB97M-V": {"on_each_member's_sign": {"agree": 2, "disagree": 1}, "on_each_pair's_order": {"agree": 3, "disagree": 0}, "mean_difference": 0.183, "mean_absolute_difference_as_percent_of_the_mean_size": 26.6, "mean_absolute_difference_in_changes_between_members_as_percent_of_their_mean_size": 10.5}, "CCSD(T) against ωB97M-V": {"on_each_member's_sign": {"agree": 2, "disagree": 0}, "on_each_pair's_order": {"agree": 1, "disagree": 0}, "mean_difference": 0.05, "mean_absolute_difference_as_percent_of_the_mean_size": 11.1, "mean_absolute_difference_in_changes_between_members_as_percent_of_their_mean_size": 15.1}}}, {"quantity": "the threshold at 0 K of dissociative ionisation, in eV", "methods_and_checks": ["A threshold is the least energy that an electron has to bring for the parts at rest, with no barrier or resonance calculated, and a negative one means that the step gives out energy. Single points in PySCF, in a triple-zeta basis with diffuse functions (quadruple zeta for CCSD(T)), on ωB97X-D3(BJ) structures, with a shared spin–orbit shift and, unless the value is vertical, zero-point energy. A member may never have been made. Each ion has the lowest form that any start reached. Other isomers weren't searched for, and may lie lower. The check that follows covers only the members that are marked as within it. On 16 measured thresholds of dissociative ionisation (of halomethanes, three hydrides and three carbonyls), ωB97M-V is off by a mean of 0.25 eV (2.1%), which passes the limit of 3% that was set beforehand, as do its trends."], "members": [{"member": "e⁻ + MoCl → Mo⁺ + Cl + 2 e⁻", "ωB97M-V": 10.76, "PBE0-D3(BJ)": 10.94, "r²SCAN-D4": 11.25, "B2GP-PLYP-D3(BJ)": 10.81, "CCSD(T)": 10.81}, {"member": "e⁻ + MoCpCl → MoCp⁺ + Cl + 2 e⁻", "ωB97M-V": 11.06, "PBE0-D3(BJ)": 11.07, "r²SCAN-D4": 11.2, "B2GP-PLYP-D3(BJ)": 11.12, "CCSD(T)": 11.17}, {"member": "e⁻ + MoCp2Cl → MoCp2⁺ + Cl + 2 e⁻", "ωB97M-V": 9.35, "PBE0-D3(BJ)": 9.26, "r²SCAN-D4": 9.4, "B2GP-PLYP-D3(BJ)": 9.54}], "agreement": {"margin": 0.05, "all methods": {"on_each_member's_sign": {"agree": 3, "disagree": 0}, "on_each_pair's_order": {"agree": 2, "disagree": 0, "too_close_to_tell": 1}}, "PBE0-D3(BJ) against ωB97M-V": {"on_each_member's_sign": {"agree": 3, "disagree": 0}, "on_each_pair's_order": {"agree": 3, "disagree": 0}, "mean_difference": 0.0333, "mean_absolute_difference_as_percent_of_the_mean_size": 0.9, "mean_absolute_difference_in_changes_between_members_as_percent_of_their_mean_size": 15.8}, "r²SCAN-D4 against ωB97M-V": {"on_each_member's_sign": {"agree": 3, "disagree": 0}, "on_each_pair's_order": {"agree": 2, "disagree": 0, "too_close_to_tell": 1}, "mean_difference": 0.227, "mean_absolute_difference_as_percent_of_the_mean_size": 2.2, "mean_absolute_difference_in_changes_between_members_as_percent_of_their_mean_size": 25.7}, "B2GP-PLYP-D3(BJ) against ωB97M-V": {"on_each_member's_sign": {"agree": 3, "disagree": 0}, "on_each_pair's_order": {"agree": 3, "disagree": 0}, "mean_difference": 0.1, "mean_absolute_difference_as_percent_of_the_mean_size": 1.0, "mean_absolute_difference_in_changes_between_members_as_percent_of_their_mean_size": 8.2}, "CCSD(T) against ωB97M-V": {"on_each_member's_sign": {"agree": 2, "disagree": 0}, "on_each_pair's_order": {"agree": 1, "disagree": 0}, "mean_difference": 0.08, "mean_absolute_difference_as_percent_of_the_mean_size": 0.7, "mean_absolute_difference_in_changes_between_members_as_percent_of_their_mean_size": 20.0}}}, {"quantity": "the threshold at 0 K of dissociative attachment, with the electron on what remains, in eV", "methods_and_checks": ["A threshold is the least energy that an electron has to bring for the parts at rest, with no barrier or resonance calculated, and a negative one means that the step gives out energy. Single points in PySCF, in a triple-zeta basis with diffuse functions (quadruple zeta for CCSD(T)), on ωB97X-D3(BJ) structures, with a shared spin–orbit shift and, unless the value is vertical, zero-point energy. A member may never have been made. Each ion has the lowest form that any start reached. Other isomers weren't searched for, and may lie lower. Thresholds of attachment aren't checked against measurements."], "members": [{"member": "e⁻ + MoCl → Mo⁻ + Cl", "ωB97M-V": 3.23, "PBE0-D3(BJ)": 3.4, "r²SCAN-D4": 3.44, "B2GP-PLYP-D3(BJ)": 3.27, "CCSD(T)": 3.02}, {"member": "e⁻ + MoCpCl → MoCp⁻ + Cl", "ωB97M-V": 4.36, "PBE0-D3(BJ)": 4.31, "r²SCAN-D4": 4.21, "B2GP-PLYP-D3(BJ)": 4.54, "CCSD(T)": 4.28}, {"member": "e⁻ + MoCp2Cl → MoCp2⁻ + Cl", "ωB97M-V": 3.04, "PBE0-D3(BJ)": 2.97, "r²SCAN-D4": 3.06, "B2GP-PLYP-D3(BJ)": 2.87}], "agreement": {"margin": 0.05, "all methods": {"on_each_member's_sign": {"agree": 3, "disagree": 0}, "on_each_pair's_order": {"agree": 3, "disagree": 0}}, "PBE0-D3(BJ) against ωB97M-V": {"on_each_member's_sign": {"agree": 3, "disagree": 0}, "on_each_pair's_order": {"agree": 3, "disagree": 0}, "mean_difference": 0.0167, "mean_absolute_difference_as_percent_of_the_mean_size": 2.7, "mean_absolute_difference_in_changes_between_members_as_percent_of_their_mean_size": 18.2}, "r²SCAN-D4 against ωB97M-V": {"on_each_member's_sign": {"agree": 3, "disagree": 0}, "on_each_pair's_order": {"agree": 3, "disagree": 0}, "mean_difference": 0.0267, "mean_absolute_difference_as_percent_of_the_mean_size": 3.6, "mean_absolute_difference_in_changes_between_members_as_percent_of_their_mean_size": 27.3}, "B2GP-PLYP-D3(BJ) against ωB97M-V": {"on_each_member's_sign": {"agree": 3, "disagree": 0}, "on_each_pair's_order": {"agree": 3, "disagree": 0}, "mean_difference": 0.0167, "mean_absolute_difference_as_percent_of_the_mean_size": 3.7, "mean_absolute_difference_in_changes_between_members_as_percent_of_their_mean_size": 26.5}, "CCSD(T) against ωB97M-V": {"on_each_member's_sign": {"agree": 2, "disagree": 0}, "on_each_pair's_order": {"agree": 1, "disagree": 0}, "mean_difference": -0.145, "mean_absolute_difference_as_percent_of_the_mean_size": 3.8, "mean_absolute_difference_in_changes_between_members_as_percent_of_their_mean_size": 11.5}}}]}